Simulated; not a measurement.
{"formula": "Cu2BeSnSe4", "space_group": "I-4", "property": "surface energy and band edges", "of": {"face": "(1 1 0)", "terminations": ["half a plane of Se, with CuBe at 0.11 Å beneath it as cut", "half a plane of Se, with Se at 1.77 Å and CuSn at 1.87 Å beneath it as cut"]}, "method": {"name": "r²SCAN on a slab, with HSE06 for the band edges that are marked so", "program": "dft", "known_error": "In our tests on ten faces, ionisation energies were on average 0.4 eV off in HSE06 and 0.8 in r²SCAN, and up to 1.1 and 1.7 too low (MgO), and seven faces' affinities 0.3 and 0.4 eV off on average, and up to 0.9 and 1.2; the surface energy is untested."}, "notes": ["The band edges given are the crystal's own.", "The surface stress is rough: in our test on one face of a metal, it went from 0.8 to 1.9 N/m with the mesh and the thickness.", "The cut leaves half of one plane on each side, and a face that ends in a whole plane can have very different values.", "The cut breaks 4.6 Cu–Se (2.41 to 2.42 Å), 3.4 Be–Se (2.25 Å) and 3.4 Sn–Se (2.57 Å) bonds per nm², for the two new faces together.", "The slab's two sides differ, so its energy and stress are their means, and any pair of numbers is in the order of the terminations.", "The slab is bare and stoichiometric. A learned potential (PET-OMat) chose its cut and starting positions, from which r²SCAN relaxed it, with its middle held. A reconstruction may have been missed.", "The values leave out spin–orbit coupling.", "The remaining notes are on the crystal's structure and ground state.", "r²SCAN puts Cu's and Ag's filled d levels too high, so such a compound's gap is typically 0.6 to 1.1 eV too narrow, and can close."], "caution": "Some of these results are doubtful; see the notes after them.", "structure": {"cell": {"a": 5.593, "c": 11.016}, "sites": [["Cu", "2a", 0, 0, 0], ["Cu", "2c", 0, 0.5, 0.25], ["Be", "2b", 0, 0, 0.5], ["Sn", "2d", 0, 0.5, 0.75], ["Se", "8g", 0.224, 0.2507, 0.3871]], "relaxed_in": "r²SCAN", "starting_structure": "a calculated one, made by putting other elements into a structure from the Materials Project or the Crystallography Open Database and relaxing it with the learned potential PET-OMat", "slab": {"atoms": 80, "thickness_A": 19.8, "surface_cell": {"a": 6.78, "b": 13.08, "gamma": 100.8}}}, "values": {"mean_surface_energy_J_per_m2": 0.56, "ionisation_energy_eV": [5.59, 5.21], "electron_affinity_eV": [5.11, 4.72], "ionisation_energy_hse06_eV": [6.17, 5.64], "electron_affinity_hse06_eV": [4.97, 4.44], "work_function_eV": [5.63, 5.25], "mean_tensile_surface_stress_averaged_over_directions_N_per_m": 0.8, "outer_atoms_move_out_from_slab_middle_A": [{"Se": -0.06}, {"Se": -0.38}]}, "ground_state": {"method": "r²SCAN", "program": "dft", "energy_above_hull_meV_per_atom": 18, "magnetic_order": "none"}, "notes_on_the_results": {"notes": ["Relaxing forms new Se–Se bonds of 2.42 Å.", "It moves Se atoms by up to 2.7 Å, so the values are of a face that has rearranged, and may no longer end as it was cut.", "The slab has no gap, because its faces have states of their own or charge passes between them. Moments or a larger reconstruction could open a gap and lower the energy.", "HSE06 was run on a mesh that is coarse for a slab with no gap, so its band edges are less sure.", "Another cut of this face gives 0.5 J/m², as the mean of its two sides."]}, "run_times": {"this_property": ["The learned potential PET-OMat, first guess at the structure, which DFT may not use (8 atoms): 11 s on 4 vCPUs (AMD EPYC).", "The learned potential PET-OMat, screening and relaxations of candidate slabs, 5 runs (at most 128 atoms): from 60 s (1 face) to 7.1 min (14 faces) on 16 vCPUs (AMD EPYC), summing to 12 min.", "r²SCAN single point, 47 runs: from 21 s (32 atoms, 8 k-points, cell with vacuum) to 21 min (144 atoms, 20 k-points, cell with vacuum) on 16 vCPUs (AMD EPYC), summing to 2.8 h.", "r²SCAN single point, 6 runs: from 27 s (8 atoms, 225 k-points) to 49 s (24 atoms, 9 k-points, cell with vacuum) on 4 vCPUs (AMD EPYC), summing to 3.8 min.", "r²SCAN relaxation in a fixed cell, 18 runs (cell with vacuum): from 45 s (24 atoms, 16 k-points, 5 steps) to 20 min (144 atoms, 14 k-points, 8 steps) on 16 vCPUs (AMD EPYC), summing to 80 min.", "HSE06 single point with band energies (8 atoms, 5×5×5 k-mesh, bands at 1 k-point): 47 s on 16 vCPUs (AMD EPYC).", "r²SCAN single point with band energies, 2 runs (8 atoms, bands at 1 k-point): 12 s (5×5×5 k-mesh) and 13 s (128 k-points) on 4 vCPUs (AMD EPYC).", "r²SCAN single point with band energies (48 atoms, 60 k-points, bands at 22 k-points, cell with vacuum): 4.4 min on 16 vCPUs (AMD EPYC).", "HSE06 single point, 2 runs (cell with vacuum): 14 min (24 atoms, 9 k-points) and 29 min (32 atoms, 8 k-points) on 16 vCPUs (AMD EPYC).", "HSE06 single point, 3 runs (cell with vacuum): from 43 min (48 atoms, 6 k-points) to 1.9 h (64 atoms, 4 k-points) on 32 vCPUs (AMD EPYC), summing to 3.8 h.", "Together these used 204 vCPU-hours.", "These runs were for 9 cuts of its faces together."]}}